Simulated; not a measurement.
{"material": "Hf₃Si₂ on c-BN(110)", "family": "contacts to nitride semiconductors", "design": {"semiconductor": "c-BN", "face": "(110)", "contact": "Hf3Si2"}, "name": "Hf₃Si₂ on c-BN(110)", "semiconductor": "c-BN", "semiconductor_face": "(110)", "contact": "Hf3Si2", "contact_structure": "U₃Si₂ type", "contact_space_group": "P4/mbm", "spin": "none, so any magnetic order is left out", "terminating_element": null, "segregated_element": null, "method": "Periodic cells of alternating semiconductor and contact, each with two interfaces and its own orientation of the contact, which takes the strain. The learned potential PET-MAD chose each cell's endings and arrangement. Our DFT code then relaxed all but the semiconductor's middle in r²SCAN (PAW, 480 eV). A barrier joins r²SCAN's Fermi level to the bulk's HSE06 band edges through the electrostatic potential in that middle, with spin–orbit coupling in the valence edge. It and the interface energy are means of the cell's two interfaces. The interface energy is against the bulk semiconductor and the strained contact, whose strain energy is the learned potential's, at the chemical potentials given, which are in the middle of any range that is left free, and against the pure element for any added atoms. That with no reservoir has each cell at the potentials that favour it least, of those that the two crystals allow. A relaxation has settled once its forces are under 0.12 eV/Å and the next step promises under 0.03 eV, or once they are under 0.35 eV/Å and two steps have gained under 0.03 eV.", "check_against_measurements": {"summary": "This method failed its comparison with measurements on such contacts. Against published electron barriers of 13 contacts on GaN and AlN, it was 1.16 eV off (root mean square), though studies of n-type and p-type layers differ by more than that among themselves. Within one study, the difference between two contacts was 1.00 eV off, which is worse than the 0.42 eV of predicting none. AlGaN₂, BN, most compounds and interface energies are unchecked. That comparison came before the search was made to favour stoichiometric faces, and a rerun of most of its cases was still worse than predicting none. The calculated gaps of GaN and AlN are 3.15 and 5.61 eV, against a measured 3.43 (Liu et al., MRS Proceedings) and 6.02 (Physical Review B 82, 075208, 2010). So these values are this method's, and aren't known to be a real contact's.", "properties": {}}, "notes": ["every interface is clean and at 0 K; the search lets the outer 3 to 4 Å of each crystal mix, which for a reactive metal can take up most or all of the contact, as that may be only 11 Å thick", "the search is short and can miss the lowest arrangement, and the barriers have no image lowering or band bending", "the k-mesh is shifted to leave out the zone's centre, so states at a band's very edge aren't sampled; a negative barrier means that the Fermi level lies in the band, and its size is rough", "VASP supplied the band edges' small steps from the k-mesh to the true extrema, and the spin–orbit shift", "in choosing the cells, any more or less N than a stoichiometric face has was priced at whichever end of the semiconductor's range of chemical potentials favours it least"], "electron_barrier_eV": 2.86, "hole_barrier_eV": 2.93, "hse06_band_gap_eV": 5.78, "interface_energy_J_per_m2": 3.66, "interface_energy_with_no_reservoir_J_per_m2": 3.98, "values_are": "means over the cells", "cells_without_a_result": 0, "barrier_standard_error_eV": 0.19, "barrier_standard_error_is": "from the 0.27 eV by which such a contact's cells usually scatter", "chemical_potentials_against_the_elements_eV": {"B": -1.32, "N": -1.32, "Hf": -0.7, "Si": -1.05}, "cells": [{"contact_face": "(100)", "contact_strains_percent": [4.7, 3.2], "area_angstrom2": 55.4, "formula": "B96Hf24N96Si14", "electron_barrier_eV": 2.72, "hole_barrier_eV": 3.07, "interface_energy_J_per_m2": 3.61, "k_mesh": [4, 4, 1], "largest_force_eV_per_angstrom": 0.263, "relaxation_settled": true, "thickest_mixed_layer_angstrom": 0.0, "contact_atoms": 38, "contact_atoms_over_3.6_angstrom_from_the_semiconductors": 28, "structure_from_the_learned_potential": {"lattice_angstrom": [[0.0, 7.227, 0.0], [-7.665, 0.0, 0.0], [-2.758, -1.792, 34.584]], "species": ["Hf", "Hf", "Si", "Si", "Hf", "Hf", "Si", "Hf", "Hf", "B", "N", "N", "N", "B", "N", "B", "N", "B", "N", "B", "B", "B", "N", "B", "B", "N", "N", "N", "N", "N", "B", "B", "B", "N", "N", "N", "B", "B", "B", "B", "N", "N", "N", "B", "B", "N", "B", "B", "B", "N", "N", "N", "N", "B", "N", "B", "B", "B", "N", "B", "B", "N", "N", "B", "N", "N", "B", "B", "N", "N", "N", "N", "N", "N", "N", "B", "B", "B", "B", "B", "B", "N", "N", "N", "N", "N", "N", "B", "B", "B", "B", "B", "B", "N", "N", "N", "N", "N", "N", "B", "B", "B", "B", "B", "B", "N", "N", "N", "N", "N", "N", "B", "B", "B", "B", "B", "B", "N", "N", "N", "N", "N", "N", "B", "B", "B", "B", "B", "B", "N", "N", "N", "N", "N", "N", "B", "B", "B", "B", "B", "B", "N", "N", "N", "B", "B", "B", "N", "B", "N", "B", "B", "N", "B", "N", "B", "N", "B", "N", "B", "N", "N", "N", "B", "B", "B", "B", "N", "N", "B", "B", "N", "B", "N", "B", "N", "N", "B", "B", "B", "N", "N", "N", "N", "B", "N", "B", "N", "B", "B", "B", "N", "B", "N", "B", "N", "B", "N", "N", "N", "B", "Hf", "Hf", "Si", "Hf", "Hf", "Si", "Si", "Hf", "Hf", "Hf", "Hf", "Si", "Si", "Hf", "Hf", "Si", "Si", "Hf", "Hf", "Hf", "Hf", "Si", "Si", "Hf", "Hf", "Si", "Si", "Hf", "Hf"], "cartesian_positions_angstrom": [[-2.402, 4.77, -13.524], [-6.277, 4.763, -13.43], [-4.359, 6.917, -13.106], [-0.566, 6.848, -13.075], [-0.288, 2.347, -11.758], [-4.667, 2.375, -11.759], [-4.196, 5.051, -11.619], [-2.477, 0.262, -11.307], [-6.317, 7.052, -11.267], [-6.371, 1.883, -9.623], [-7.67, 2.702, -9.606], [-2.546, 2.622, -9.6], [-7.636, 6.219, -9.573], [-3.857, 5.482, -9.577], [-5.074, 2.664, -9.582], [-1.269, 1.831, -9.534], [-2.52, 6.294, -9.515], [-3.811, 1.819, -9.502], [-5.171, 6.3, -9.482], [-1.262, 5.577, -9.308], [-6.388, 5.535, -9.239], [-2.564, 3.58, -8.363], [-3.825, 4.49, -8.35], [-5.074, 3.578, -8.333], [-7.666, 3.576, -8.325], [-1.275, 4.475, -8.333], [-6.387, 0.893, -8.317], [-6.38, 4.439, -8.299], [-3.83, 0.85, -8.282], [-1.258, 0.868, -8.285], [-5.116, -0.001, -8.247], [-7.651, 0.021, -8.24], [-2.545, -0.016, -8.241], [-2.552, 2.696, -7.039], [-7.661, 2.694, -7.029], [-5.099, 2.691, -7.03], [-3.827, 5.395, -7.016], [-6.38, 1.805, -7.015], [-3.825, 1.79, -7.003], [-1.272, 1.802, -7.004], [-7.654, 6.308, -7.001], [-5.11, 6.304, -6.991], [-2.547, 6.3, -6.997], [-1.273, 5.409, -6.972], [-6.377, 5.402, -6.96], [-3.832, 4.499, -5.752], [-7.666, 3.595, -5.74], [-2.557, 3.598, -5.748], [-5.1, 3.592, -5.741], [-1.276, 4.499, -5.74], [-6.387, 0.894, -5.746], [-1.278, 0.894, -5.736], [-3.83, 0.887, -5.734], [-5.108, -0.011, -5.716], [-6.385, 4.491, -5.734], [-2.553, -0.012, -5.721], [-7.663, -0.002, -5.714], [-3.831, 5.412, -4.46], [-7.667, 2.704, -4.468], [-3.832, 1.801, -4.456], [-1.281, 1.803, -4.455], [-5.11, 2.704, -4.468], [-2.557, 2.707, -4.47], [-6.386, 1.801, -4.459], [-2.554, 6.318, -4.461], [-7.664, 6.316, -4.461], [-1.278, 5.415, -4.451], [-6.386, 5.412, -4.452], [-5.111, 6.314, -4.458], [-1.278, 4.517, -3.194], [-1.278, 0.903, -3.194], [-6.387, 4.517, -3.194], [-6.387, 0.903, -3.194], [-3.832, 4.517, -3.194], [-3.832, 0.903, -3.194], [0.0, 0.0, -3.194], [0.0, 3.613, -3.194], [-5.11, 0.0, -3.194], [-5.11, 3.613, -3.194], [-2.555, 0.0, -3.194], [-2.555, 3.613, -3.194], [0.0, 6.323, -1.916], [0.0, 2.71, -1.916], [-5.11, 6.323, -1.916], [-5.11, 2.71, -1.916], [-2.555, 6.323, -1.916], [-2.555, 2.71, -1.916], [-6.387, 1.807, -1.916], [-6.387, 5.42, -1.916], [-3.832, 1.807, -1.916], [-3.832, 5.42, -1.916], [-1.278, 1.807, -1.916], [-1.278, 5.42, -1.916], [-6.387, 0.903, -0.639], [-6.387, 4.517, -0.639], [-3.832, 0.903, -0.639], [-3.832, 4.517, -0.639], [-1.278, 0.903, -0.639], [-1.278, 4.517, -0.639], [-5.11, 3.613, -0.639], [-5.11, 7.227, -0.639], [-2.555, 3.613, -0.639], [-2.555, 7.227, -0.639], [0.0, 3.613, -0.639], [0.0, 7.227, -0.639], [-5.11, 2.71, 0.639], [-5.11, 6.323, 0.639], [-2.555, 2.71, 0.639], [-2.555, 6.323, 0.639], [-7.665, 2.71, 0.639], [-7.665, 6.323, 0.639], [-3.832, 5.42, 0.639], [-3.832, 1.807, 0.639], [-1.278, 5.42, 0.639], [-1.278, 1.807, 0.639], [-6.387, 5.42, 0.639], [-6.387, 1.807, 0.639], [-3.832, 4.517, 1.916], [-3.832, 0.903, 1.916], [-1.278, 4.517, 1.916], [-1.278, 0.903, 1.916], [-6.387, 4.517, 1.916], [-6.387, 0.903, 1.916], [-2.555, 0.0, 1.916], [-2.555, 3.613, 1.916], [0.0, 0.0, 1.916], [0.0, 3.613, 1.916], [-5.11, 0.0, 1.916], [-5.11, 3.613, 1.916], [-2.555, 6.323, 3.194], [-2.555, 2.71, 3.194], [0.0, 6.323, 3.194], [0.0, 2.71, 3.194], [-5.11, 6.323, 3.194], [-5.11, 2.71, 3.194], [-1.278, 1.807, 3.194], [-1.278, 5.42, 3.194], [-6.387, 1.807, 3.194], [-6.387, 5.42, 3.194], [-3.832, 1.807, 3.194], [-3.832, 5.42, 3.194], [-6.389, 0.899, 4.463], [-3.834, 0.9, 4.465], [-1.283, 0.894, 4.459], [-5.112, -0.004, 4.45], [-2.557, -0.009, 4.455], [-0.0, 3.608, 4.458], [-3.837, 4.52, 4.469], [-7.666, -0.006, 4.458], [-6.389, 4.509, 4.466], [-2.558, 3.617, 4.452], [-5.109, 3.609, 4.459], [-1.277, 4.514, 4.472], [-1.275, 1.795, 5.716], [-7.668, 2.697, 5.737], [-3.832, 1.808, 5.72], [-5.112, 6.307, 5.736], [-6.387, 1.804, 5.719], [-2.551, 2.7, 5.728], [-3.834, 5.404, 5.744], [-2.558, 6.304, 5.746], [-5.109, 2.704, 5.746], [-7.663, 6.309, 5.75], [-6.392, 5.401, 5.738], [-1.272, 5.408, 5.748], [-5.118, -0.01, 6.962], [-2.553, -0.009, 6.975], [-1.284, 0.887, 6.994], [-6.384, 0.891, 6.989], [-0.001, 3.602, 7.003], [-2.558, 3.605, 6.997], [-3.839, 0.888, 7.002], [-5.11, 3.617, 7.017], [-3.829, 4.505, 7.031], [-7.666, -0.019, 7.016], [-6.395, 4.502, 7.028], [-1.281, 4.501, 7.036], [-3.839, 1.834, 8.24], [-1.278, 1.799, 8.237], [-6.368, 1.814, 8.247], [-7.659, 2.662, 8.278], [-2.566, 2.679, 8.282], [-5.116, 6.254, 8.301], [-5.1, 2.704, 8.314], [-3.827, 5.389, 8.328], [-2.552, 6.284, 8.336], [-6.417, 5.387, 8.333], [0.001, 6.301, 8.346], [-1.259, 5.393, 8.362], [-5.099, 0.125, 9.241], [-2.564, 0.159, 9.308], [-6.318, 0.886, 9.481], [-0.012, 3.633, 9.5], [-1.307, 0.878, 9.512], [-2.557, 3.648, 9.527], [-3.851, 0.81, 9.575], [-7.63, 0.062, 9.578], [-6.417, 4.482, 9.584], [-1.279, 4.433, 9.59], [-3.822, 4.515, 9.607], [-5.12, 3.699, 9.614], [-5.167, 1.647, 11.271], [-1.345, 2.075, 11.306], [-7.28, 6.872, 11.621], [-6.814, 4.191, 11.755], [-3.527, 4.168, 11.761], [-3.248, 1.438, 13.074], [-7.122, 1.511, 13.104], [-5.206, 6.587, 13.431], [-1.415, 6.592, 13.525], [-1.375, 3.009, 14.355], [-5.187, 2.962, 14.383], [-3.313, 5.053, 14.652], [-7.11, 5.072, 14.676], [-3.294, 0.575, 15.621], [-7.115, 0.576, 15.622], [-3.281, 3.282, 16.409], [-7.116, 3.284, 16.399], [-1.373, 5.431, 16.764], [-5.206, 5.429, 16.766], [-1.367, 1.814, 17.817], [-5.2, 1.817, 17.822], [-3.289, 6.897, 18.175], [-7.118, 6.899, 18.185], [-3.284, 4.187, 18.964], [-7.125, 4.187, 18.962], [-3.26, 1.441, 19.931], [-7.129, 1.461, 19.905], [-1.384, 6.574, 20.199], [-5.197, 6.627, 20.233]]}, "structure_relaxed_in_r2scan": {"lattice_angstrom": [[0.0, 7.227, 0.0], [-7.665, 0.0, 0.0], [-2.757, -1.815, 34.612]], "species": ["Hf", "Hf", "Si", "Si", "Hf", "Hf", "Si", "Hf", "Hf", "B", "N", "N", "N", "B", "N", "B", "N", "B", "N", "B", "B", "B", "N", "B", "B", "N", "N", "N", "N", "N", "B", "B", "B", "N", "N", "N", "B", "B", "B", "B", "N", "N", "N", "B", "B", "N", "B", "B", "B", "N", "N", "N", "N", "B", "N", "B", "B", "B", "N", "B", "B", "N", "N", "B", "N", "N", "B", "B", "N", "N", "N", "N", "N", "N", "N", "B", "B", "B", "B", "B", "B", "N", "N", "N", "N", "N", "N", "B", "B", "B", "B", "B", "B", "N", "N", "N", "N", "N", "N", "B", "B", "B", "B", "B", "B", "N", "N", "N", "N", "N", "N", "B", "B", "B", "B", "B", "B", "N", "N", "N", "N", "N", "N", "B", "B", "B", "B", "B", "B", "N", "N", "N", "N", "N", "N", "B", "B", "B", "B", "B", "B", "N", "N", "N", "B", "B", "B", "N", "B", "N", "B", "B", "N", "B", "N", "B", "N", "B", "N", "B", "N", "N", "N", "B", "B", "B", "B", "N", "N", "B", "B", "N", "B", "N", "B", "N", "N", "B", "B", "B", "N", "N", "N", "N", "B", "N", "B", "N", "B", "B", "B", "N", "B", "N", "B", "N", "B", "N", "N", "N", "B", "Hf", "Hf", "Si", "Hf", "Hf", "Si", "Si", "Hf", "Hf", "Hf", "Hf", "Si", "Si", "Hf", "Hf", "Si", "Si", "Hf", "Hf", "Hf", "Hf", "Si", "Si", "Hf", "Hf", "Si", "Si", "Hf", "Hf"], "cartesian_positions_angstrom": [[-2.368, 4.918, -13.575], [-6.332, 4.879, -13.4], [-4.367, 7.034, -13.095], [-0.572, 7.007, -13.077], [-0.259, 2.502, -11.808], [-4.739, 2.498, -11.794], [-4.086, 5.115, -11.606], [-2.496, 0.438, -11.273], [-6.332, 7.132, -11.222], [-6.376, 1.916, -9.649], [-7.673, 2.74, -9.598], [-2.552, 2.619, -9.606], [-7.634, 6.252, -9.543], [-3.865, 5.502, -9.595], [-5.09, 2.716, -9.58], [-1.255, 1.873, -9.542], [-2.526, 6.32, -9.531], [-3.842, 1.857, -9.522], [-5.184, 6.309, -9.475], [-1.274, 5.6, -9.339], [-6.389, 5.544, -9.24], [-2.574, 3.608, -8.371], [-3.834, 4.516, -8.349], [-5.087, 3.612, -8.353], [-7.67, 3.602, -8.346], [-1.28, 4.504, -8.34], [-6.393, 0.922, -8.318], [-6.39, 4.474, -8.277], [-3.837, 0.877, -8.302], [-1.259, 0.891, -8.299], [-5.129, 0.032, -8.276], [-7.649, 0.044, -8.28], [-2.549, 0.01, -8.275], [-2.556, 2.702, -7.043], [-7.669, 2.719, -7.026], [-5.106, 2.712, -7.036], [-3.834, 5.415, -7.039], [-6.389, 1.821, -7.037], [-3.838, 1.808, -7.028], [-1.272, 1.814, -7.023], [-7.662, 6.326, -7.008], [-5.114, 6.327, -7.002], [-2.553, 6.319, -7.005], [-1.281, 5.426, -6.998], [-6.382, 5.423, -6.969], [-3.834, 4.512, -5.759], [-7.669, 3.612, -5.748], [-2.56, 3.611, -5.764], [-5.105, 3.603, -5.755], [-1.282, 4.516, -5.749], [-6.385, 0.905, -5.746], [-1.275, 0.904, -5.741], [-3.828, 0.901, -5.747], [-5.106, -0.0, -5.734], [-6.386, 4.507, -5.736], [-2.554, 0.002, -5.74], [-7.661, 0.006, -5.733], [-3.83, 5.416, -4.474], [-7.666, 2.71, -4.471], [-3.829, 1.804, -4.473], [-1.28, 1.81, -4.469], [-5.102, 2.71, -4.469], [-2.556, 2.713, -4.477], [-6.384, 1.811, -4.471], [-2.555, 6.324, -4.469], [-7.664, 6.321, -4.464], [-1.279, 5.421, -4.465], [-6.385, 5.418, -4.463], [-5.108, 6.32, -4.462], [-1.278, 4.517, -3.194], [-1.278, 0.903, -3.194], [-6.387, 4.517, -3.194], [-6.387, 0.903, -3.194], [-3.832, 4.517, -3.194], [-3.832, 0.903, -3.194], [0.0, 0.0, -3.194], [0.0, 3.613, -3.194], [-5.11, 0.0, -3.194], [-5.11, 3.613, -3.194], [-2.555, 0.0, -3.194], [-2.555, 3.613, -3.194], [0.0, 6.323, -1.916], [0.0, 2.71, -1.916], [-5.11, 6.323, -1.916], [-5.11, 2.71, -1.916], [-2.555, 6.323, -1.916], [-2.555, 2.71, -1.916], [-6.387, 1.807, -1.916], [-6.387, 5.42, -1.916], [-3.832, 1.807, -1.916], [-3.832, 5.42, -1.916], [-1.278, 1.807, -1.916], [-1.278, 5.42, -1.916], [-6.387, 0.903, -0.639], [-6.387, 4.517, -0.639], [-3.832, 0.903, -0.639], [-3.832, 4.517, -0.639], [-1.278, 0.903, -0.639], [-1.278, 4.517, -0.639], [-5.11, 3.613, -0.639], [-5.11, 7.227, -0.639], [-2.555, 3.613, -0.639], [-2.555, 7.227, -0.639], [0.0, 3.613, -0.639], [0.0, 7.227, -0.639], [-5.11, 2.71, 0.639], [-5.11, 6.323, 0.639], [-2.555, 2.71, 0.639], [-2.555, 6.323, 0.639], [-7.665, 2.71, 0.639], [-7.665, 6.323, 0.639], [-3.832, 5.42, 0.639], [-3.832, 1.807, 0.639], [-1.278, 5.42, 0.639], [-1.278, 1.807, 0.639], [-6.387, 5.42, 0.639], [-6.387, 1.807, 0.639], [-3.832, 4.517, 1.916], [-3.832, 0.903, 1.916], [-1.278, 4.517, 1.916], [-1.278, 0.903, 1.916], [-6.387, 4.517, 1.916], [-6.387, 0.903, 1.916], [-2.555, 0.0, 1.916], [-2.555, 3.613, 1.916], [0.0, 0.0, 1.916], [0.0, 3.613, 1.916], [-5.11, 0.0, 1.916], [-5.11, 3.613, 1.916], [-2.555, 6.323, 3.194], [-2.555, 2.71, 3.194], [0.0, 6.323, 3.194], [0.0, 2.71, 3.194], [-5.11, 6.323, 3.194], [-5.11, 2.71, 3.194], [-1.278, 1.807, 3.194], [-1.278, 5.42, 3.194], [-6.387, 1.807, 3.194], [-6.387, 5.42, 3.194], [-3.832, 1.807, 3.194], [-3.832, 5.42, 3.194], [-6.385, 0.903, 4.464], [-3.834, 0.902, 4.464], [-1.276, 0.903, 4.468], [-5.111, -0.003, 4.463], [-2.554, 0.002, 4.465], [-0.001, 3.613, 4.471], [-3.834, 4.52, 4.473], [-7.663, -0.002, 4.472], [-6.391, 4.517, 4.47], [-2.556, 3.618, 4.468], [-5.112, 3.616, 4.473], [-1.276, 4.518, 4.475], [-1.272, 1.81, 5.739], [-7.662, 2.71, 5.744], [-3.832, 1.813, 5.735], [-5.113, 6.317, 5.737], [-6.385, 1.81, 5.736], [-2.552, 2.709, 5.739], [-3.831, 5.42, 5.751], [-2.555, 6.326, 5.751], [-5.106, 2.716, 5.752], [-7.669, 6.32, 5.757], [-6.395, 5.415, 5.753], [-1.278, 5.419, 5.759], [-5.115, -0.001, 6.975], [-2.547, 0.009, 7.0], [-1.276, 0.903, 7.005], [-6.382, 0.903, 6.998], [-0.0, 3.614, 7.026], [-2.559, 3.619, 7.021], [-3.836, 0.902, 7.006], [-5.109, 3.629, 7.044], [-3.826, 4.523, 7.027], [-7.663, -0.006, 7.038], [-6.395, 4.515, 7.027], [-1.279, 4.513, 7.04], [-3.842, 1.845, 8.28], [-1.279, 1.814, 8.279], [-6.364, 1.833, 8.274], [-7.655, 2.682, 8.3], [-2.568, 2.695, 8.297], [-5.113, 6.27, 8.279], [-5.098, 2.721, 8.318], [-3.828, 5.406, 8.347], [-2.552, 6.306, 8.336], [-6.417, 5.41, 8.35], [-0.001, 6.321, 8.346], [-1.259, 5.41, 8.373], [-5.11, 0.117, 9.24], [-2.559, 0.173, 9.338], [-6.314, 0.883, 9.474], [0.009, 3.658, 9.521], [-1.307, 0.894, 9.531], [-2.579, 3.673, 9.542], [-3.864, 0.825, 9.542], [-7.633, 0.076, 9.595], [-6.408, 4.516, 9.579], [-1.282, 4.418, 9.604], [-3.827, 4.54, 9.598], [-5.122, 3.715, 9.649], [-5.166, 1.706, 11.222], [-1.338, 2.238, 11.274], [-7.411, 6.915, 11.606], [-6.759, 4.298, 11.794], [-3.575, 4.301, 11.808], [-3.261, 1.577, 13.077], [-7.132, 1.606, 13.095], [-5.166, 6.678, 13.4], [-1.465, 6.714, 13.574], [-1.367, 3.121, 14.356], [-5.192, 3.06, 14.386], [-3.34, 5.132, 14.69], [-7.088, 5.17, 14.698], [-3.398, 0.65, 15.641], [-7.032, 0.654, 15.606], [-3.305, 3.334, 16.415], [-7.118, 3.354, 16.413], [-1.368, 5.469, 16.729], [-5.222, 5.472, 16.822], [-1.368, 1.859, 17.791], [-5.222, 1.855, 17.883], [-3.285, 6.947, 18.197], [-7.137, 6.967, 18.199], [-3.192, 4.263, 18.971], [-7.223, 4.267, 19.006], [-3.25, 1.518, 19.922], [-7.167, 1.556, 19.914], [-1.398, 6.674, 20.226], [-5.224, 6.734, 20.257]]}}, {"contact_face": "(101)", "contact_strains_percent": [3.2, -3.0], "area_angstrom2": 55.4, "formula": "B89Hf24N90Si15", "electron_barrier_eV": 2.99, "hole_barrier_eV": 2.79, "interface_energy_J_per_m2": 3.71, "rough_electron_barriers_at_the_semiconductors_upper_and_lower_faces_from_the_field_in_its_middle_eV": [2.82, 3.17], "k_mesh": [4, 4, 1], "largest_force_eV_per_angstrom": 0.16, "relaxation_settled": true, "thickest_mixed_layer_angstrom": 0.0, "contact_atoms": 39, "contact_atoms_over_3.6_angstrom_from_the_semiconductors": 25, "structure_from_the_learned_potential": {"lattice_angstrom": [[0.0, 7.227, 0.0], [-7.665, 0.0, 0.0], [0.358, -2.443, 32.535]], "species": ["Hf", "Si", "Hf", "Hf", "Si", "Hf", "Si", "Hf", "Hf", "Si", "Hf", "N", "N", "N", "N", "B", "B", "N", "N", "B", "B", "B", "B", "N", "B", "N", "N", "N", "B", "N", "B", "B", "B", "N", "B", "N", "N", "B", "B", "N", "N", "B", "B", "N", "B", "N", "B", "B", "N", "B", "N", "N", "N", "B", "B", "B", "N", "N", "N", "N", "N", "N", "N", "N", "B", "B", "B", "B", "B", "B", "N", "N", "N", "N", "N", "N", "B", "B", "B", "B", "B", "B", "N", "N", "N", "N", "N", "N", "B", "B", "B", "B", "B", "B", "N", "N", "N", "N", "N", "N", "B", "B", "B", "B", "B", "B", "N", "N", "N", "N", "N", "N", "B", "B", "B", "B", "B", "B", "N", "N", "N", "N", "N", "N", "B", "B", "B", "B", "B", "B", "N", "N", "B", "B", "B", "B", "N", "N", "N", "N", "B", "B", "B", "N", "N", "N", "N", "B", "B", "B", "B", "N", "N", "B", "B", "B", "N", "B", "B", "B", "N", "N", "B", "N", "N", "N", "B", "N", "N", "B", "B", "N", "B", "B", "B", "N", "N", "N", "B", "N", "B", "B", "B", "B", "N", "B", "N", "N", "N", "N", "Hf", "Si", "Hf", "Hf", "Si", "Hf", "Hf", "Si", "Hf", "Si", "Hf", "Hf", "Si", "Hf", "Si", "Hf", "Hf", "Si", "Hf", "Si", "Hf", "Hf", "Si", "Hf", "Si", "Hf", "Hf", "Si"], "cartesian_positions_angstrom": [[-6.399, 6.746, -12.461], [-5.637, 3.99, -12.148], [-1.484, 0.825, -12.019], [-0.635, 4.399, -11.544], [-4.125, 0.419, -11.331], [-3.398, 3.15, -10.697], [-2.558, 6.044, -10.492], [-6.166, 1.909, -10.295], [-5.183, 5.361, -10.033], [-1.165, 2.142, -9.679], [-0.228, 6.637, -9.121], [-6.32, 0.906, -8.386], [-3.841, 4.447, -8.35], [-6.399, 4.503, -8.314], [-1.39, 0.982, -8.283], [-0.035, 3.678, -8.266], [-2.494, 3.725, -8.252], [-3.845, 0.896, -8.282], [-1.233, 4.588, -8.226], [-2.601, 0.119, -8.217], [-5.114, 3.659, -8.227], [-5.093, 0.198, -8.102], [-6.413, 1.786, -7.058], [-5.116, 6.299, -7.059], [-3.818, 5.424, -7.031], [-0.008, 2.686, -7.043], [-2.559, 6.322, -7.028], [-5.123, 2.687, -7.053], [-3.826, 1.83, -7.038], [-2.549, 2.73, -7.025], [-1.284, 1.804, -7.001], [-6.413, 5.412, -6.985], [-1.259, 5.427, -6.959], [-0.001, 6.26, -6.96], [-0.004, -0.012, -5.76], [-6.396, 0.902, -5.768], [-3.836, 4.522, -5.758], [-2.561, 0.016, -5.729], [-0.0, 3.611, -5.738], [-3.835, 0.919, -5.75], [-1.284, 0.9, -5.747], [-5.111, 3.613, -5.742], [-5.112, 0.02, -5.728], [-6.378, 4.508, -5.739], [-2.554, 3.622, -5.724], [-1.284, 4.508, -5.722], [-6.386, 1.808, -4.475], [-3.828, 5.426, -4.47], [-5.111, 6.322, -4.481], [-1.275, 1.803, -4.471], [-2.556, 6.325, -4.474], [-5.108, 2.712, -4.478], [0.002, 2.707, -4.476], [-3.833, 1.809, -4.465], [-6.392, 5.42, -4.459], [-1.279, 5.42, -4.46], [-2.559, 2.703, -4.467], [-0.002, 6.32, -4.461], [-1.278, 4.517, -3.194], [-1.278, 0.903, -3.194], [-6.387, 4.517, -3.194], [-6.387, 0.903, -3.194], [-3.832, 4.517, -3.194], [-3.832, 0.903, -3.194], [0.0, 0.0, -3.194], [0.0, 3.613, -3.194], [-5.11, 0.0, -3.194], [-5.11, 3.613, -3.194], [-2.555, 0.0, -3.194], [-2.555, 3.613, -3.194], [0.0, 6.323, -1.916], [0.0, 2.71, -1.916], [-5.11, 6.323, -1.916], [-5.11, 2.71, -1.916], [-2.555, 6.323, -1.916], [-2.555, 2.71, -1.916], [-6.387, 1.807, -1.916], [-6.387, 5.42, -1.916], [-3.832, 1.807, -1.916], [-3.832, 5.42, -1.916], [-1.278, 1.807, -1.916], [-1.278, 5.42, -1.916], [-6.387, 0.903, -0.639], [-6.387, 4.517, -0.639], [-3.832, 0.903, -0.639], [-3.832, 4.517, -0.639], [-1.278, 0.903, -0.639], [-1.278, 4.517, -0.639], [-5.11, 3.613, -0.639], [-5.11, 7.227, -0.639], [-2.555, 3.613, -0.639], [-2.555, 7.227, -0.639], [0.0, 3.613, -0.639], [0.0, 7.227, -0.639], [-5.11, 2.71, 0.639], [-5.11, 6.323, 0.639], [-2.555, 2.71, 0.639], [-2.555, 6.323, 0.639], [-7.665, 2.71, 0.639], [-7.665, 6.323, 0.639], [-3.832, 5.42, 0.639], [-3.832, 1.807, 0.639], [-1.278, 5.42, 0.639], [-1.278, 1.807, 0.639], [-6.387, 5.42, 0.639], [-6.387, 1.807, 0.639], [-3.832, 4.517, 1.916], [-3.832, 0.903, 1.916], [-1.278, 4.517, 1.916], [-1.278, 0.903, 1.916], [-6.387, 4.517, 1.916], [-6.387, 0.903, 1.916], [-2.555, 0.0, 1.916], [-2.555, 3.613, 1.916], [0.0, 0.0, 1.916], [0.0, 3.613, 1.916], [-5.11, 0.0, 1.916], [-5.11, 3.613, 1.916], [-2.555, 6.323, 3.194], [-2.555, 2.71, 3.194], [0.0, 6.323, 3.194], [0.0, 2.71, 3.194], [-5.11, 6.323, 3.194], [-5.11, 2.71, 3.194], [-1.278, 1.807, 3.194], [-1.278, 5.42, 3.194], [-6.387, 1.807, 3.194], [-6.387, 5.42, 3.194], [-3.832, 1.807, 3.194], [-3.832, 5.42, 3.194], [-3.835, 4.516, 4.463], [-1.273, 4.521, 4.472], [-7.664, 3.615, 4.466], [-2.55, 3.621, 4.456], [-2.552, -0.003, 4.469], [-5.108, 0.005, 4.465], [-6.388, 4.52, 4.476], [-6.387, 0.903, 4.474], [-3.828, 0.901, 4.469], [-1.281, 0.901, 4.474], [-7.666, 0.006, 4.468], [-5.112, 3.617, 4.464], [-3.835, 5.421, 5.718], [-2.552, 6.315, 5.746], [-5.11, 6.326, 5.74], [-2.546, 2.71, 5.735], [-7.66, 2.703, 5.752], [-6.383, 5.43, 5.735], [-6.384, 1.803, 5.743], [-1.269, 5.424, 5.736], [-3.827, 1.808, 5.738], [-5.113, 2.703, 5.744], [-7.66, 6.329, 5.759], [-1.274, 1.805, 5.737], [-0.003, 3.613, 6.99], [-2.549, 3.602, 6.987], [-3.828, 4.506, 6.989], [-5.112, 0.002, 6.994], [-5.106, 3.608, 6.989], [-2.551, -0.002, 7.004], [-6.385, 0.902, 7.03], [-1.275, 4.51, 7.015], [0.011, 0.006, 7.02], [-3.837, 0.892, 7.02], [-6.391, 4.51, 7.03], [-1.266, 0.895, 7.031], [-3.836, 5.4, 8.228], [-2.556, 2.667, 8.284], [-5.111, 6.292, 8.279], [-6.392, 5.441, 8.279], [-3.824, 1.782, 8.288], [-2.557, 6.286, 8.294], [-1.278, 5.421, 8.302], [-1.279, 1.79, 8.316], [-6.373, 1.787, 8.328], [-7.661, 2.676, 8.336], [-5.108, 2.678, 8.34], [0.002, 6.321, 8.35], [-0.046, 3.772, 9.344], [-3.844, 4.474, 9.451], [-5.101, 3.692, 9.458], [-2.548, 3.66, 9.472], [-5.093, 0.017, 9.483], [-2.522, 0.036, 9.5], [-1.292, 4.464, 9.534], [-7.648, 0.114, 9.552], [-3.81, 0.849, 9.571], [-6.355, 0.874, 9.586], [-6.409, 4.465, 9.602], [-1.287, 0.882, 9.617], [-3.687, 5.624, 11.201], [-6.478, 5.29, 11.322], [-2.77, 1.813, 11.335], [-5.789, 0.701, 11.711], [-4.946, 3.333, 12.17], [-0.869, 6.635, 12.431], [-7.566, 3.122, 13.003], [-3.481, 7.151, 13.23], [-2.735, 4.293, 13.622], [-1.91, 1.614, 13.912], [-5.482, 5.528, 14.039], [-4.585, 1.969, 14.59], [-0.43, 5.226, 14.71], [-7.339, 0.702, 15.098], [-6.615, 3.434, 15.53], [-2.44, 6.725, 15.733], [-1.567, 3.076, 16.199], [-5.088, 7.036, 16.336], [-4.345, 4.324, 16.734], [-3.612, 1.603, 17.167], [-7.121, 5.565, 17.317], [-6.236, 1.946, 17.803], [-2.092, 5.213, 17.979], [-1.346, 0.723, 18.389], [-0.612, 3.435, 18.787], [-4.11, 6.7, 18.953], [-3.243, 3.088, 19.446], [-6.752, 7.035, 19.598]]}, "structure_relaxed_in_r2scan": {"lattice_angstrom": [[0.0, 7.227, 0.0], [-7.665, 0.0, 0.0], [0.382, -2.457, 32.494]], "species": ["Hf", "Si", "Hf", "Hf", "Si", "Hf", "Si", "Hf", "Hf", "Si", "Hf", "N", "N", "N", "N", "B", "B", "N", "N", "B", "B", "B", "B", "N", "B", "N", "N", "N", "B", "N", "B", "B", "B", "N", "B", "N", "N", "B", "B", "N", "N", "B", "B", "N", "B", "N", "B", "B", "N", "B", "N", "N", "N", "B", "B", "B", "N", "N", "N", "N", "N", "N", "N", "N", "B", "B", "B", "B", "B", "B", "N", "N", "N", "N", "N", "N", "B", "B", "B", "B", "B", "B", "N", "N", "N", "N", "N", "N", "B", "B", "B", "B", "B", "B", "N", "N", "N", "N", "N", "N", "B", "B", "B", "B", "B", "B", "N", "N", "N", "N", "N", "N", "B", "B", "B", "B", "B", "B", "N", "N", "N", "N", "N", "N", "B", "B", "B", "B", "B", "B", "N", "N", "B", "B", "B", "B", "N", "N", "N", "N", "B", "B", "B", "N", "N", "N", "N", "B", "B", "B", "B", "N", "N", "B", "B", "B", "N", "B", "B", "B", "N", "N", "B", "N", "N", "N", "B", "N", "N", "B", "B", "N", "B", "B", "B", "N", "N", "N", "B", "N", "B", "B", "B", "B", "N", "B", "N", "N", "N", "N", "Hf", "Si", "Hf", "Hf", "Si", "Hf", "Hf", "Si", "Hf", "Si", "Hf", "Hf", "Si", "Hf", "Si", "Hf", "Hf", "Si", "Hf", "Si", "Hf", "Hf", "Si", "Hf", "Si", "Hf", "Hf", "Si"], "cartesian_positions_angstrom": [[-6.371, 6.736, -12.505], [-5.639, 3.993, -12.135], [-1.5, 0.824, -12.012], [-0.649, 4.36, -11.566], [-4.106, 0.443, -11.318], [-3.452, 3.139, -10.542], [-2.554, 6.088, -10.424], [-6.203, 1.869, -10.344], [-5.171, 5.408, -10.021], [-1.174, 2.135, -9.668], [-0.232, 6.65, -9.081], [-6.33, 0.918, -8.384], [-3.842, 4.428, -8.372], [-6.392, 4.53, -8.309], [-1.392, 0.999, -8.282], [-0.023, 3.681, -8.285], [-2.472, 3.711, -8.268], [-3.842, 0.911, -8.292], [-1.228, 4.586, -8.244], [-2.6, 0.109, -8.258], [-5.119, 3.627, -8.268], [-5.102, 0.251, -8.081], [-6.416, 1.799, -7.066], [-5.102, 6.319, -7.077], [-3.814, 5.428, -7.062], [0.0, 2.707, -7.036], [-2.558, 6.326, -7.042], [-5.126, 2.701, -7.044], [-3.823, 1.849, -7.049], [-2.546, 2.741, -7.022], [-1.278, 1.816, -7.012], [-6.407, 5.42, -7.01], [-1.256, 5.419, -6.972], [0.002, 6.268, -6.95], [0.001, -0.01, -5.766], [-6.39, 0.903, -5.761], [-3.834, 4.524, -5.768], [-2.557, 0.009, -5.748], [0.0, 3.612, -5.74], [-3.83, 0.917, -5.748], [-1.279, 0.905, -5.745], [-5.113, 3.616, -5.751], [-5.108, 0.027, -5.731], [-6.377, 4.507, -5.737], [-2.555, 3.62, -5.739], [-1.287, 4.506, -5.712], [-6.388, 1.808, -4.476], [-3.833, 5.424, -4.479], [-5.11, 6.327, -4.48], [-1.279, 1.804, -4.47], [-2.557, 6.324, -4.473], [-5.107, 2.71, -4.474], [0.001, 2.705, -4.47], [-3.832, 1.809, -4.469], [-6.391, 5.42, -4.469], [-1.274, 5.42, -4.461], [-2.56, 2.709, -4.466], [0.002, 6.326, -4.458], [-1.278, 4.517, -3.194], [-1.278, 0.903, -3.194], [-6.387, 4.517, -3.194], [-6.387, 0.903, -3.194], [-3.832, 4.517, -3.194], [-3.832, 0.903, -3.194], [0.0, 0.0, -3.194], [0.0, 3.613, -3.194], [-5.11, 0.0, -3.194], [-5.11, 3.613, -3.194], [-2.555, 0.0, -3.194], [-2.555, 3.613, -3.194], [0.0, 6.323, -1.916], [0.0, 2.71, -1.916], [-5.11, 6.323, -1.916], [-5.11, 2.71, -1.916], [-2.555, 6.323, -1.916], [-2.555, 2.71, -1.916], [-6.387, 1.807, -1.916], [-6.387, 5.42, -1.916], [-3.832, 1.807, -1.916], [-3.832, 5.42, -1.916], [-1.278, 1.807, -1.916], [-1.278, 5.42, -1.916], [-6.387, 0.903, -0.639], [-6.387, 4.517, -0.639], [-3.832, 0.903, -0.639], [-3.832, 4.517, -0.639], [-1.278, 0.903, -0.639], [-1.278, 4.517, -0.639], [-5.11, 3.613, -0.639], [-5.11, 7.227, -0.639], [-2.555, 3.613, -0.639], [-2.555, 7.227, -0.639], [0.0, 3.613, -0.639], [0.0, 7.227, -0.639], [-5.11, 2.71, 0.639], [-5.11, 6.323, 0.639], [-2.555, 2.71, 0.639], [-2.555, 6.323, 0.639], [-7.665, 2.71, 0.639], [-7.665, 6.323, 0.639], [-3.832, 5.42, 0.639], [-3.832, 1.807, 0.639], [-1.278, 5.42, 0.639], [-1.278, 1.807, 0.639], [-6.387, 5.42, 0.639], [-6.387, 1.807, 0.639], [-3.832, 4.517, 1.916], [-3.832, 0.903, 1.916], [-1.278, 4.517, 1.916], [-1.278, 0.903, 1.916], [-6.387, 4.517, 1.916], [-6.387, 0.903, 1.916], [-2.555, 0.0, 1.916], [-2.555, 3.613, 1.916], [0.0, 0.0, 1.916], [0.0, 3.613, 1.916], [-5.11, 0.0, 1.916], [-5.11, 3.613, 1.916], [-2.555, 6.323, 3.194], [-2.555, 2.71, 3.194], [0.0, 6.323, 3.194], [0.0, 2.71, 3.194], [-5.11, 6.323, 3.194], [-5.11, 2.71, 3.194], [-1.278, 1.807, 3.194], [-1.278, 5.42, 3.194], [-6.387, 1.807, 3.194], [-6.387, 5.42, 3.194], [-3.832, 1.807, 3.194], [-3.832, 5.42, 3.194], [-3.832, 4.518, 4.464], [-1.279, 4.516, 4.467], [-7.666, 3.614, 4.466], [-2.555, 3.61, 4.468], [-2.553, -0.0, 4.47], [-5.111, 0.001, 4.468], [-6.386, 4.514, 4.47], [-6.39, 0.903, 4.473], [-3.832, 0.903, 4.468], [-1.276, 0.904, 4.472], [-7.666, -0.001, 4.475], [-5.108, 3.612, 4.468], [-3.833, 5.419, 5.734], [-2.553, 6.319, 5.745], [-5.114, 6.322, 5.742], [-2.554, 2.702, 5.744], [-7.661, 2.705, 5.746], [-6.389, 5.421, 5.746], [-6.388, 1.799, 5.757], [-1.275, 5.418, 5.747], [-3.832, 1.8, 5.747], [-5.113, 2.706, 5.751], [-7.662, 6.323, 5.759], [-1.277, 1.801, 5.752], [-0.005, 3.617, 6.998], [-2.549, 3.611, 7.013], [-3.831, 4.513, 6.996], [-5.111, 0.004, 7.019], [-5.109, 3.619, 7.007], [-2.552, -0.002, 7.024], [-6.386, 0.902, 7.04], [-1.274, 4.518, 7.015], [-0.003, 0.01, 7.042], [-3.832, 0.901, 7.022], [-6.392, 4.519, 7.032], [-1.28, 0.901, 7.029], [-3.833, 5.425, 8.257], [-2.555, 2.692, 8.298], [-5.111, 6.314, 8.298], [-6.394, 5.462, 8.304], [-3.818, 1.802, 8.31], [-2.55, 6.3, 8.312], [-1.274, 5.428, 8.331], [-1.289, 1.807, 8.328], [-6.382, 1.8, 8.356], [-7.661, 2.694, 8.319], [-5.116, 2.693, 8.327], [0.0, 6.334, 8.354], [-0.05, 3.776, 9.333], [-3.848, 4.474, 9.462], [-5.104, 3.716, 9.422], [-2.54, 3.682, 9.515], [-5.088, 0.042, 9.543], [-2.522, 0.048, 9.538], [-1.276, 4.469, 9.534], [-7.661, 0.131, 9.591], [-3.806, 0.882, 9.538], [-6.369, 0.889, 9.595], [-6.416, 4.462, 9.588], [-1.298, 0.924, 9.581], [-3.819, 5.684, 11.194], [-6.579, 5.197, 11.36], [-2.79, 1.724, 11.359], [-5.936, 0.64, 11.78], [-5.046, 3.292, 12.205], [-0.982, 6.536, 12.428], [-7.68, 3.128, 13.004], [-3.592, 7.105, 13.292], [-2.826, 4.278, 13.625], [-2.005, 1.587, 13.939], [-5.576, 5.513, 14.071], [-4.65, 1.982, 14.626], [-0.525, 5.204, 14.742], [-7.403, 0.684, 15.132], [-6.692, 3.415, 15.558], [-2.509, 6.71, 15.757], [-1.62, 3.05, 16.204], [-5.13, 7.021, 16.348], [-4.392, 4.309, 16.752], [-3.645, 1.597, 17.19], [-7.158, 5.549, 17.3], [-6.249, 1.925, 17.808], [-2.105, 5.196, 17.966], [-1.339, 0.7, 18.342], [-0.599, 3.423, 18.775], [-4.109, 6.668, 18.94], [-3.21, 3.072, 19.459], [-6.737, 6.991, 19.565]]}}], "notes_on_the_results": {"notes": ["the search could add or remove atoms at the chemical potentials given, as if from a reservoir, and the interface energy includes what that gained; had the two crystals been their only source, with pure elements left over, the same cells would give 3.98 J/m², or less if those elements reacted in turn"]}, "run_times": ["structure search with the learned potential PET-MAD, 2 runs (218 to 230 atoms): 1,192 to 1,540 s each on 16 vCPUs (AMD EPYC).", "r²SCAN relaxation in our DFT code, 2 runs (218 to 230 atoms): 451 to 483 s each on 16 vCPUs (AMD EPYC).", "r²SCAN single point in our DFT code (230 atoms): 998 s on 16 vCPUs (AMD EPYC).", "r²SCAN single point in our DFT code (218 atoms): 156 s on 16 vCPUs (AMD EPYC)."]}